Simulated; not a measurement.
{"film": "amorphous In–Ga–Zn oxide (In:Ga:Zn = 2:1:3)", "defect": "one added H", "method": "Plane-wave PAW DFT in VASP 6.6.1, with the potentials In_d, Ga_d_GW, Zn, O and H, at 450 eV, in a periodic amorphous cell of about 72 metal atoms, made self-consistent at the one k-point (¼, ¼, ¼). Each run begins with a rough one in PBEsol, which in a charged cell gives a BRMIX warning, as it starts from neutral atoms. Every run is a single point at a structure that r²SCAN relaxed in our DFT code, in a cell that a learned potential had quenched. A defect's structure is a minimum from a search about one site. It needn't be the lowest there, nor its charge the stable one. The cell has one defect for about 100 O, and a uniform background cancels any charge. Its O are matched to the perfect film's by the least movement, which also names any vacant site, and a distance from the defect is from the nearest of that site and its H. r²SCAN and LAK are meta-GGAs, and HSE06 is a screened hybrid. A shift is a core electron's binding energy, as XPS sees it, less its element's mean in the perfect cell. An initial-state shift has no hole, and is that of the depth of r²SCAN's 1s level, for the metals too. A shift with the hole comes from the cost in total energy of taking an electron from one atom's O 1s, In 3d, Ga 2p or Zn 2p shell and out of the cell, while the valence electrons relax, without spin, and the atoms and the other core electrons are held. That cost less the 1s level's depth is set against its mean over eight O, or two atoms of that metal, drawn at random from the perfect cell, and the difference is added to the initial-state shift. A defect's cell is aligned with the perfect one on the levels of the half of the atoms that lie furthest from the defect. The atoms described are any hydroxyl's O, the nearest metal to any H on metal and, where electrons are trapped, the nearby metal or pair of metals whose spheres gain most s electrons in r²SCAN. Beside an H, those must also match the metals that hold the electrons in our DFT code. If that leaves no O or no metal, the most changed one is added, which is that within 4 Å whose 1s level the defect moves most, up or down. In, Ga and Zn count as bonded to O within 2.65, 2.35 and 2.5 Å, and to H within 2.45, 2.2 and 2.25, and H to O within 1.3.", "film's_making": "The film is modelled by 7 cubic, periodic and stoichiometric cells of 162 atoms, with no surface and no hydrogen of their own. A learned potential cooled each from a melt, at 10 K/ps from 1,900 to 700 K, at no pressure. 3 more of this film's cells were dropped for beginning to crystallise. r²SCAN relaxed the cells to zero pressure, though a cube keeps a shear stress of about 1 GPa, and aged them: it put a vacancy (neutral, and +2) or a proton at each O, or a hydride beside each metal atom, relaxed, undid that and relaxed again, and kept any form that was over 0.04 eV lower with no O–O or metal–metal bond. A wider search can still find lower ones. A sputtered or ALD film isn't made so, and its structure may differ.", "known_errors": "An initial-state shift can have the wrong sign beside a defect: in our first 450 or so defects, r²SCAN's hole added 0.4 to 1.0 eV at a hydroxyl, and took 0.3 to 1.0 eV from a metal with trapped electrons, 0.2 ± 0.1 from a hydride's metal and 0.1 ± 0.2 from an O beside a vacancy. Beside a charged defect that was alone, with no free carriers, the shifts would be roughly 0.2 eV higher for each positive charge and lower for each negative one, which can be 100% of them, and that isn't added. The few drawn atoms leave the zero of the shifts with a hole unsure by about 0.04 eV, or 8% of a shift of 0.5 eV. In five defects' cells, a cutoff of 600 eV or four k-points moved r²SCAN's shifts by at most 0.01 eV, or 2% of their mean size. Between gases, such shifts were within about 5% of those of PySCF with all electrons, though each metal had only two or three gases. No larger cell was tried, and no second code has repeated a film.", "lab_check": "Against hydroxyls' measured O 1s shifts in eight crystalline hydroxides and oxyhydroxides, r²SCAN's were 14% (0.16 eV) off on average, mostly too small, which passes our bar of 25%. LAK's and HSE06's were 12% off. In amorphous InGaZnO₄, ZnGa₂O₄ and ZnAl₂O₄, seven separations of O 1s from a metal's line, less the same in that metal's own oxide, were 92% (0.23 eV) off in r²SCAN, which misses that bar, though the sources themselves scatter by 0.1 to 0.3 eV. The shifts of metal–metal bonds in GaSe and InSe had the right sign and were 33% too small, but are too few for a test. No shift at a vacancy or a hydride was checked.", "series": "XPS shifts: added H atoms in amorphous In–Ga–Zn oxide (In:Ga:Zn = 2:1:3)", "cell": {"name": "cell 7, site 80", "atoms_with_no_defect": "In24 Ga12 Zn36 O90", "side_Å": 12.76, "film's_density_g/cm³": 6.06}, "charge": "−1", "hydrogen_is": "a hydroxyl", "atoms_within_4_Å_of_the_defect_or_described_below,_by_their_numbers_in_this_cell,_xyz_in_Å": "H 162: 0.00 0.00 0.00; O 147: 0.58 -0.64 0.53; O 74: -0.79 1.13 -0.65; Ga 33: -0.63 -1.78 1.31; Zn 65: 2.16 0.54 1.25; O 78: 2.41 0.59 -0.81; Ga 34: -0.60 2.50 0.55; O 101: 0.19 -1.43 -2.21; O 134: 0.58 1.90 1.81; In 13: 0.99 1.88 -1.80; In 4: 2.03 -1.54 -1.26; O 124: -2.05 -2.05 0.15; Zn 57: -2.48 1.03 -1.51; O 80: -1.01 -1.01 2.91; Zn 68: -1.40 -2.37 -1.71; Zn 50: -0.13 0.71 3.30; O 116: 0.45 3.53 -0.59; O 119: 0.05 1.24 -3.48; O 157: 0.25 -3.38 1.62; O 152: 2.96 -1.10 2.11; Zn 69: -3.64 -1.00 0.52; In 16: 2.63 -3.10 0.89", "about_this_form": ["Its H is bonded as at charge +1, and metals nearby trap the two further electrons. Except in Ga-rich films with no In, such forms nearly always lie over their site's form at +1 in HSE06, even with the Fermi level at the conduction edge.", "The film doesn't go back once this defect is undone, so its changes include a lasting rearrangement."], "atoms": [{"line": "O 1s of atom 147", "is": "a hydroxyl's O", "neighbours_(and_how_many_O_each_metal_has)": "Ga at 1.83 Å (4 O), Zn at 2.11 Å (5 O), In at 2.47 Å (4 O); H at 1.015 Å", "from_the_defect_Å": 1.02, "in_the_perfect_film": "Ga at 1.92 Å (4 O), In at 2.06 Å (5 O), In at 2.08 Å (5 O), Zn at 2.33 Å (5 O)", "moved_from_there_Å": 2.16, "initial-state_shift_in_r²SCAN_eV": 0.19, "of_which_the_change_from_the_perfect_film_eV": -0.22, "shift_with_the_hole_eV": {"r²SCAN": 0.82, "LAK": 0.9, "HSE06": 0.81}}, {"line": "In 3d of atom 4", "is": "a metal with a share of the trapped electrons", "neighbours": "O at 2.07, 2.21, 2.34 and 2.47 Å; nearest metal In at 2.72 Å", "from_the_defect_Å": 2.84, "in_the_perfect_film": "O at 2.02, 2.08, 2.10, 2.30 and 2.31 Å; nearest metal Zn at 3.24 Å", "moved_from_there_Å": 0.74, "s_electrons_gained_in_r²SCAN": 0.13, "initial-state_shift_in_r²SCAN_eV": 0.38, "of_which_the_change_from_the_perfect_film_eV": 0.07, "shift_with_the_hole_eV": {"r²SCAN": -0.18, "LAK": -0.18, "HSE06": -0.18}}, {"line": "In 3d of atom 16", "is": "a metal with a share of the trapped electrons", "neighbours": "O at 2.08, 2.30, 2.30, 2.37 and 2.51 Å; nearest metal In at 2.72 Å", "from_the_defect_Å": 4.16, "in_the_perfect_film": "O at 2.06, 2.06, 2.13, 2.19 and 2.21 Å; nearest metal Zn at 2.95 Å", "moved_from_there_Å": 0.32, "s_electrons_gained_in_r²SCAN": 0.1, "initial-state_shift_in_r²SCAN_eV": 0.25, "of_which_the_change_from_the_perfect_film_eV": 0.17, "shift_with_the_hole_eV": {"r²SCAN": -0.3, "LAK": -0.3, "HSE06": -0.33}}], "other_atoms_within_4_Å": {"columns": "the atom (and its neighbours), its distance from the defect in Å, its initial-state shift in r²SCAN, and the change in that from the perfect film, in eV", "rows": ["O 74 (InGaZn) 1.52 -0.10 0.13", "Ga 33 (4 O) 2.30 -0.15 0.01", "Zn 65 (5 O, was 4 O) 2.56 -0.10 0.10", "O 78 (In2Zn2) 2.61 0.17 -0.19", "Ga 34 (4 O) 2.63 0.06 0.22", "O 101 (In2Zn) 2.64 -0.38 0.00", "O 134 (InGaZn2, was InGaZn) 2.69 0.21 0.58", "In 13 (5 O) 2.79 -0.15 -0.05", "O 124 (GaZn2) 2.90 0.13 0.07", "Zn 57 (4 O) 3.08 -0.22 -0.21", "O 80 (Ga2Zn, was GaZn2) 3.24 -0.14 0.30", "Zn 68 (4 O) 3.24 -0.09 0.07", "Zn 50 (4 O) 3.38 -0.13 0.25", "O 116 (In2Ga) 3.60 -0.05 0.17", "O 119 (In2Zn) 3.69 -0.61 -0.10", "O 157 (In2GaZn, was InGaZn) 3.76 0.17 0.45", "O 152 (InZn3) 3.80 -0.12 -0.05", "Zn 69 (4 O, was 3 O) 3.81 0.26 -0.26"]}, "initial-state_shifts_in_r²SCAN_of_the_cell's_89_O_other_than_a_hydroxyl's": {"mean_change_from_the_perfect_film_of_the_10_within_4_Å_eV": 0.14, "greatest_eV": {"here": 0.93, "at_the_same_sites_in_the_perfect_film": 0.89}, "number_over_+0.8_eV": {"here": 1, "at_the_same_sites_in_the_perfect_film": 1}}, "rough_addition_to_the_shifts_beside_the_defect_if_it_were_alone,_with_no_background_or_free_carriers,_as_a_point_charge_in_the_film's_calculated_static_permittivity_eV": -0.19, "mean_seconds_for_one_hole_on_16_vCPUs,_with_the_last_two_starting_from_r²SCAN's_orbitals": {"the start in PBEsol": 233, "r²SCAN": 398, "LAK": 482, "HSE06": 2418}, "run_times": ["r²SCAN ground state, with core levels and field gradients, in VASP, 2 runs (162 to 163 atoms): 465 to 617 s each on 16 vCPUs (AMD EPYC, Intel Xeon).", "single points with a core hole in r²SCAN, then LAK, then HSE06, in VASP, 3 runs (163 atoms): 3,380 to 3,766 s each on 16 vCPUs (AMD EPYC, Intel Xeon).", "LAK ground state, with core levels and field gradients, in VASP (163 atoms): 868 s on 16 vCPUs (AMD EPYC).", "HSE06 ground state, with core levels and field gradients, in VASP (163 atoms): 2,996 s on 16 vCPUs (AMD EPYC)."]}